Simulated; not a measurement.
{"formula": "LiSrB3S6", "space_group": "Cc", "property": "elastic stiffness", "method": {"name": "r²SCAN, from the stresses under strains of about 1% with the atoms relaxed, at 0 K", "program": "dft", "known_error": "In our tests of r²SCAN on semiconductors and insulators without moments, the bulk modulus was typically 6% from the measured one (167 crystals), and the shear modulus 4%, mostly too high (57)."}, "notes": ["The constants are the independent ones, in Voigt's notation, with x along a and y in the plane of a and b.", "The first three moduli are a polycrystal's, as Hill's means of Reuss's and Voigt's bounds, and they give the sound speeds and the Debye temperature. The hydrostatic bulk modulus is a single crystal's, in the limit of zero pressure. The minimum conductivity is Cahill's estimate of what vibrations alone would carry in the same solid fully disordered, at high temperature, and isn't the crystal's.", "An elastically stable crystal can still have unstable vibrations.", "The remaining notes are on the crystal's structure and ground state.", "The gap in r²SCAN is typically 20 to 30% too narrow, by our tests."], "values": {"bulk_modulus_GPa": 25.8, "shear_modulus_GPa": 11.0, "young_modulus_GPa": 28.9, "poisson_ratio": 0.31, "elastically_stable": true, "elastic_constants_GPa": {"C11": 62.3, "C12": 22.9, "C13": 16.3, "C22": 54.4, "C23": 15.6, "C33": 27.2, "C44": 8.9, "C55": 7.8, "C66": 15.9, "C15": 8.1, "C25": 0.6, "C35": -0.7, "C46": 3.9}, "density_g_per_cm3": 2.28, "hydrostatic_bulk_modulus_GPa": 23.5, "bulk_modulus_bounds_GPa": [23.5, 28.2], "shear_modulus_bounds_GPa": [9.5, 12.5], "universal_anisotropy_index": 1.7, "bulk_over_shear_modulus": 2.35, "young_moduli_along_x_y_z_GPa": [39.8, 41.7, 20.1], "linear_compressibilities_along_x_y_z_per_TPa": [6.44, 7.57, 28.4], "longitudinal_sound_speed_km_per_s": 4.21, "transverse_sound_speed_km_per_s": 2.19, "mean_sound_speed_km_per_s": 2.46, "debye_temperature_K": 264, "minimum_lattice_thermal_conductivity_W_per_m_K": 0.63}, "structure": {"cell": {"a": 15.004, "b": 8.747, "c": 7.938, "beta": 116.83}, "sites": [["Li", "4a", 0, 0.1065, 0], ["Sr", "4a", 0.1612, 0.3802, 0.4601], ["B", "4a", 0.2007, 0.0387, 0.8903], ["B", "4a", 0.3268, 0.3201, 0.9063], ["B", "4a", 0.4226, 0.0068, 0.9948], ["S", "4a", 0.0296, 0.392, 0.0381], ["S", "4a", 0.0872, 0.0488, 0.3564], ["S", "4a", 0.2043, 0.246, 0.8622], ["S", "4a", 0.3058, 0.0892, 0.4465], ["S", "4a", 0.3235, 0.4839, 0.343], ["S", "4a", 0.4422, 0.212, -0.0025]], "relaxed_in": "r²SCAN", "starting_structure": "a measured one from the Crystallography Open Database"}, "ground_state": {"method": "r²SCAN", "program": "dft", "energy_above_hull_meV_per_atom": 0, "magnetic_order": "none"}, "run_times": {"this_property": ["r²SCAN relaxation in a fixed cell for the elastic constants, 9 runs (22 atoms, 48 k-points): from 22 s (5 steps) to 61 s (7 steps) on 16 vCPUs (AMD EPYC), summing to 6.0 min."]}}